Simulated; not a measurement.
{"formula": "CrRh4Zn3", "space_group": "P4/mmm", "property": "orbital make-up of the electronic states", "method": {"name": "r²SCAN, with Löwdin's projections of the states", "program": "our DFT code", "known_error": "In our tests on 61 crystals, our DFT code and VASP agreed within 0.05 eV on a centre and 1 point on a share nine times in ten, but another choice of orbitals often changes a share by 10 to 60% of itself, and typically moves a centre by 0.1 eV, or by 0.3 for an early metal's d and 0.7 for a metal's p."}, "notes": ["Our DFT code projects the states on free atoms' orbitals, made orthogonal by Löwdin's method, and our own script averages over energy, so counts and shares are approximate.", "A shell's centre is the mean energy of the middle 80% of its filled states, over all its element's atoms, and its marks are the means around their 10% and 90% points. Its count includes its share of the bonds, so a formally empty shell has one too.", "In our tests against measurement (in arXiv:1505.05245 and arXiv:2007.11150), r²SCAN put the d states of Zn and Cd 1.6 to 3.2 eV too high.", "Energies are from the Fermi level, and states are counted down to −12 eV, or −17 for Cr 3d and Zn 3d. A shell may have gaps between its marks, so its centre is a mean and needn't be a level. Weight in a distant band can pull a mark far out, and the centre too.", "Densities of states are of both spins, and are converged to about 5%, except beside narrow peaks and in dips. Those at the Fermi level are averaged over about 0.1 eV, so beside a steep edge they take in its tail.", "The rest of the states lies in shells that aren't named, such as most elements' outer s, or in no orbital, as between the atoms. Most metals' empty p shells aren't projected on, so their neighbours' counts and shares take in part of that weight.", "The remaining notes are on the crystal's structure and ground state.", "r²SCAN can give a metal moments that are too large, or that the real one lacks, and can choose the wrong order."], "values": {"filled_shells": {"Cr 3d": {"electrons_per_atom": 4.8, "centre_eV": -2.1, "lower_mark_eV": -4.4, "upper_mark_eV": -0.4}, "Rh 4d": {"electrons_per_atom": 8.6, "centre_eV": -2.32, "lower_mark_eV": -4.8, "upper_mark_eV": -0.7}, "Zn 3d": {"electrons_per_atom": 10.0, "centre_eV": -6.83, "lower_mark_eV": -7.2, "upper_mark_eV": -5.8}}, "states_at_the_fermi_level_per_eV_per_atom": 0.38, "mean_states_per_eV_per_atom_in_ranges_from_the_fermi_level": {"−1.5 to 0 eV": 1.2, "−0.3 to 0 eV": 0.48, "0 to 0.3 eV": 0.37, "0 to 1.5 eV": 0.4}, "shares_at_the_fermi_level_percent": {"Rh 4d": 61, "Cr 3d": 16, "Zn 3d": 1, "the rest": 22}, "states_at_the_fermi_level_per_eV_per_atom_of_its_element": {"Cr 3d": 0.48, "Rh 4d": 0.46, "Zn 3d": 0.015}}, "structure": {"cell": {"a": 4.215, "c": 5.998}, "sites": [["Cr", "1a", 0, 0, 0], ["Rh", "4i", 0, 0.5, 0.2488], ["Zn", "1b", 0, 0, 0.5], ["Zn", "1c", 0.5, 0.5, 0], ["Zn", "1d", 0.5, 0.5, 0.5]], "relaxed_in": "r²SCAN", "starting_structure": "a guess, made by putting other elements into another crystal's structure, and relaxing or resizing it with learned potentials"}, "ground_state": {"method": "r²SCAN", "program": "our DFT code", "energy_above_hull_meV_per_atom": 0, "magnetic_order": "antiferromagnetic"}, "notes_on_the_results": {"notes": ["Within 1.5 eV of the Fermi level the density of states, per eV and atom and averaged over about 0.1 eV, is highest (1.70) at −0.85 eV. Within 1.5 eV of the Fermi level it is lowest (0.28) at +1.25 eV."]}, "run_times": {"this_property": ["Our DFT code, r²SCAN single point with density of states (16 atoms, 7×7×7 k-mesh, 12×12×12 k-mesh for the density of states, spin-polarised): 39 s on 16 vCPUs (AMD EPYC)."]}}